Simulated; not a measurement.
{"formula": "BaTi2As2O", "space_group": "P4/mmm", "property": "orbital make-up of the electronic states", "method": {"name": "r²SCAN, with Löwdin's projections of the states", "program": "our DFT code", "known_error": "In our tests on 61 crystals, our DFT code and VASP agreed within 0.05 eV on a centre and 1 point on a share nine times in ten, but another choice of orbitals often changes a share by 10 to 60% of itself, and typically moves a centre by 0.1 eV, or by 0.3 for an early metal's d and 0.7 for a metal's p."}, "notes": ["Our DFT code projects the states on free atoms' orbitals, made orthogonal by Löwdin's method, and our own script averages over energy, so counts and shares are approximate.", "A shell's centre is the mean energy of the middle 80% of its filled states, over all its element's atoms, and its marks are the means around their 10% and 90% points. Its count includes its share of the bonds, so a formally empty shell has one too.", "What a shell has below the lowest energy that is counted, as in the 2s bands of N, O and F, is left out, so its count can be short.", "Energies are from the Fermi level, and states are counted down to −12 eV, or −17 for Ba 5p and As 4s. A shell may have gaps between its marks, so its centre is a mean and needn't be a level. Weight in a distant band can pull a mark far out, and the centre too.", "Densities of states are of both spins, and are converged to about 5%, except beside narrow peaks and in dips. Those at the Fermi level are averaged over about 0.1 eV, so beside a steep edge they take in its tail.", "The rest of the states lies in shells that aren't named, such as most elements' outer s, or in no orbital, as between the atoms. Most metals' empty p shells aren't projected on, so their neighbours' counts and shares take in part of that weight.", "The empty d shell of Ba is projected on for the shares, and not for the counts.", "The d shell of Ba is wide enough to take in part of the neighbours' states, so its weight at the Fermi level can be too high.", "These states are calculated without spin–orbit coupling, which would split Ba 5p."], "caution": "The crystal's structure or ground state is in some doubt; see the notes after the results.", "values": {"filled_shells": {"Ba 5p": {"electrons_per_atom": 6.0, "centre_eV": -14.17, "lower_mark_eV": -14.5, "upper_mark_eV": -13.5}, "Ti 3d": {"electrons_per_atom": 2.6, "centre_eV": -2.77, "lower_mark_eV": -7.4, "upper_mark_eV": -0.3}, "As 4s": {"electrons_per_atom": 1.7, "centre_eV": -10.86, "lower_mark_eV": -11.5, "upper_mark_eV": -8.7}, "As 4p": {"electrons_per_atom": 4.2, "centre_eV": -2.76, "lower_mark_eV": -4.2, "upper_mark_eV": -1.2}, "O 2p": {"electrons_per_atom": 4.9, "centre_eV": -6.41, "lower_mark_eV": -7.5, "upper_mark_eV": -4.9}}, "states_at_the_fermi_level_per_eV_per_atom": 0.24, "mean_states_per_eV_per_atom_in_ranges_from_the_fermi_level": {"−1.5 to 0 eV": 0.33, "−0.3 to 0 eV": 0.27, "0 to 0.3 eV": 0.35, "0 to 1.5 eV": 0.73}, "shares_at_the_fermi_level_percent": {"Ti 3d": 71, "As 4p": 17, "Ba 5d": 4, "As 4s": 2, "O 2p": 1, "the rest": 5}, "states_at_the_fermi_level_per_eV_per_atom_of_its_element": {"Ba 5d": 0.061, "Ti 3d": 0.51, "As 4s": 0.012, "As 4p": 0.12, "O 2p": 0.017}}, "structure": {"cell": {"a": 4.044, "c": 7.401}, "sites": [["Ba", "1a", 0, 0, 0], ["Ti", "2e", 0, 0.5, 0.5], ["As", "2h", 0.5, 0.5, 0.2594], ["O", "1b", 0, 0, 0.5]], "relaxed_in": "r²SCAN", "starting_structure": "a calculated one from the Materials Project"}, "ground_state": {"method": "r²SCAN", "program": "our DFT code", "energy_above_hull_meV_per_atom": 0, "magnetic_order": "antiferromagnetic"}, "notes_on_the_results": {"notes": ["Within 1.5 eV of the Fermi level the density of states, per eV and atom and averaged over about 0.1 eV, is highest (1.20) at the upper end of that range. Within 1.5 eV of the Fermi level it is lowest (0.22) at −0.05 eV.", "The remaining notes are on the crystal's structure and ground state.", "DFT often gives a metal weak moments that the real one lacks, so this one's may not be real.", "In its magnetic order, a distortion shifts atoms by up to 0.02 Å, which is averaged out in the structure that is given."]}, "run_times": {"this_property": ["Our DFT code, r²SCAN single point with density of states, 2 runs (24 atoms, 5×5×5 k-mesh, 576-point k-mesh for the density of states, spin-polarised): 54 to 60 s each on 16 vCPUs (AMD EPYC).", "Of these, the runs added for the analysis of the shells used 14 vCPU-minutes.", "Of these, the runs added for the analysis of the Fermi level used 16 vCPU-minutes."]}}